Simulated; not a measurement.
{"formula": "CaAuAl4", "space_group": "Cmcm", "property": "orbital make-up of the electronic states", "method": {"name": "r²SCAN, with Löwdin's projections of the states", "program": "our DFT code", "known_error": "In our tests on 61 crystals, our DFT code and VASP agreed within 0.05 eV on a centre and 1 point on a share nine times in ten, but another choice of orbitals often changes a share by 10 to 60% of itself, and typically moves a centre by 0.1 eV, or by 0.3 for an early metal's d and 0.7 for a metal's p."}, "notes": ["Our DFT code projects the states on free atoms' orbitals, made orthogonal by Löwdin's method, and our own script averages over energy, so counts and shares are approximate.", "A shell's centre is the mean energy of the middle 80% of its filled states, over all its element's atoms, and its marks are the means around their 10% and 90% points. Its count includes its share of the bonds, so a formally empty shell has one too.", "Energies are from the Fermi level, and states are counted down to −12 eV, or −17 for Al 3p. A shell may have gaps between its marks, so its centre is a mean and needn't be a level. Weight in a distant band can pull a mark far out, and the centre too.", "Densities of states are of both spins, and are converged to about 5%, except beside narrow peaks and in dips. Those at the Fermi level are averaged over about 0.1 eV, so beside a steep edge they take in its tail.", "The rest of the states lies in shells that aren't named, such as most elements' outer s, or in no orbital, as between the atoms. Most metals' empty p shells aren't projected on, so their neighbours' counts and shares take in part of that weight.", "The empty d shell of Ca is projected on for the shares, and not for the counts.", "The d shell of Ca is wide enough to take in part of the neighbours' states, so its weight at the Fermi level can be too high.", "These states are calculated without spin–orbit coupling, which would split Au 5d."], "values": {"filled_shells": {"Au 5d": {"electrons_per_atom": 9.5, "centre_eV": -6.49, "lower_mark_eV": -7.4, "upper_mark_eV": -4.9}, "Al 3p": {"electrons_per_atom": 2.4, "centre_eV": -3.5, "lower_mark_eV": -7.8, "upper_mark_eV": -0.8}}, "states_at_the_fermi_level_per_eV_per_atom": 0.24, "mean_states_per_eV_per_atom_in_ranges_from_the_fermi_level": {"−1.5 to 0 eV": 0.32, "−0.3 to 0 eV": 0.25, "0 to 0.3 eV": 0.23, "0 to 1.5 eV": 0.32}, "shares_at_the_fermi_level_percent": {"Al 3p": 55, "Ca 3d": 19, "Au 5d": 3, "the rest": 23}, "states_at_the_fermi_level_per_eV_per_atom_of_its_element": {"Ca 3d": 0.27, "Au 5d": 0.046, "Al 3p": 0.2}}, "structure": {"cell": {"a": 4.237, "b": 15.651, "c": 6.945}, "sites": [["Ca", "4c", 0, 0.3776, 0.25], ["Au", "4c", 0, 0.7272, 0.25], ["Al", "4a", 0, 0, 0], ["Al", "4c", 0, 0.5658, 0.25], ["Al", "8f", 0, 0.1779, 0.054]], "relaxed_in": "r²SCAN", "starting_structure": "a calculated one from the Alexandria database"}, "ground_state": {"method": "r²SCAN", "program": "our DFT code", "energy_above_hull_meV_per_atom": 56, "magnetic_order": "none"}, "notes_on_the_results": {"notes": ["Within 1.5 eV of the Fermi level the density of states, per eV and atom and averaged over about 0.1 eV, is highest (0.47) at the lower end of that range. Within 1.5 eV of the Fermi level it is lowest (0.23) at +0.20 eV."]}, "run_times": {"this_property": ["Our DFT code, r²SCAN single point with density of states, 2 runs (12 atoms, 405 k-points, 2,560-point k-mesh for the density of states): 20 to 37 s each on 16 vCPUs (AMD EPYC).", "Of these, the runs added for the analysis of the shells (methods run: r²SCAN) used 9.9 vCPU-minutes.", "Of these, the runs added for the analysis of the Fermi level (methods run: r²SCAN) used 5.3 vCPU-minutes.", "A calculation may also rest on runs that weren't added for it."]}}